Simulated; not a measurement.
{"formula": "BaMnSi", "space_group": "P4/nmm", "property": "relaxed structure and formation energy", "method": {"name": "r²SCAN+rVV10", "program": "dft"}, "notes": ["A learned potential took the relaxation's first steps, and DFT finished it. No distortion of lower symmetry was looked for, except any that an order of spins or orbitals brings, so the crystal may be unstable against one.", "The hull is built from a list of measured and predicted phases of these elements, in the same method. Most of those were relaxed by a learned potential and then loosely by DFT, which in a few left the potential's cell as it was.", "In our tests the cohesive energies of 22 transition metals missed by 0.4 eV per atom on average, and a compound carries its elements' errors in proportion.", "Our list of phases has no other structure of this formula, so none was compared.", "r²SCAN+rVV10 can give a metal moments that are too large, or that the real one lacks, and can choose the wrong order.", "r²SCAN's large moments on Mn made several metals' volumes over 5% too large in our tests."], "caution": "Some of these results are doubtful; see the notes after them.", "values": {"formation_energy_eV_per_atom": -0.433, "energy_above_hull_meV_per_atom": 0, "cohesive_energy_eV_per_atom": 3.93, "band_gap_eV": 0.0, "states_at_fermi_level_per_eV_per_atom": 0.16, "unenhanced_sommerfeld_coefficient_mJ_per_K2_per_mol_of_atoms": 0.39, "density_g_per_cm3": 4.78, "volume_Å3_per_atom": 25.49, "magnetic_order": "antiferromagnetic", "kind_of_order_is_decided_in_this_method": true, "net_moment_μB_per_formula_unit": 0.0, "dimensions_of_bonding": 3, "is_polar": false, "nearest_neighbours_Å": {"Mn–Si": 2.61, "Ba–Si": 3.34}, "neighbours": {"Ba": "6 Si (4 at 3.34, 1 at 3.87 and 1 at 3.99 Å), 4 Mn at 3.41 Å and 4 Ba at 4.10 Å", "Mn": "4 Si at 2.61 Å, 4 Mn at 3.12 Å and 4 Ba at 3.41 Å", "Si": "4 Mn at 2.61 Å and 5 Ba (4 at 3.34 and 1 at 3.87 Å) [1 more Ba at 3.99 Å]"}, "lowest_mixture_of_other_formulas": [{"formula": "Ba3Si2", "space_group": "P4_32_12", "share_of_atoms": 0.556, "formation_energy_eV_per_atom": -0.518, "structure_is_by_analogy": true}, {"formula": "Mn3Si", "space_group": "I4/mmm", "share_of_atoms": 0.444, "formation_energy_eV_per_atom": -0.315, "structure_is_from": "our own calculations"}], "energy_above_that_mixture_meV_per_atom": -5}, "structure": {"origin_choice": 2, "cell": {"a": 4.41, "c": 7.863}, "sites": [["Ba", "2c", 0.25, 0.25, 0.3307], ["Mn", "2a", 0.75, 0.25, 0], ["Si", "2c", 0.25, 0.25, 0.8229]], "relaxed_in": "r²SCAN+rVV10", "before_relaxation": {"source": "a calculated one from the Alexandria database", "space_group": "P4/nmm", "origin_choice": 2, "cell": {"a": 4.032, "c": 10.236}, "sites": [["Ba", "2c", 0.25, 0.25, 0.2969], ["Mn", "2a", 0.75, 0.25, 0], ["Si", "2c", 0.25, 0.25, 0.8763]]}}, "notes_on_the_results": {"notes": ["The states at the Fermi level are averaged over about 0.1 eV. Its bands overlap so little that this average may be what gives it most of them, so they and the Sommerfeld coefficient are only rough.", "The crystal's relaxation moved far from the starting structure.", "The crystal's strongest bonds, judged by their lengths, formed layers before its relaxation, and now form a three-dimensional network. A bond that joins them, Ba–Ba, has shortened from 5.04 to 4.10 Å.", "The formation energy is relative to bcc Ba, antiferromagnetic δ-Mn (lower in r²SCAN+rVV10 than its usual form) and diamond Si.", "The relaxed crystal is itself among the listed phases, one from our own calculations.", "It has no gap, as the valence and conduction bands overlap, by at least 0.12 eV."], "on_the_method": {"known_error": "On compounds with a large volume per atom in our tests, it missed measured formation enthalpies by 0.06 eV per atom and volumes by 1.7% on average. Its competing phases and elements may have used any of our builds. Put on one zero, their energies agreed within 0.13 meV per atom in nine of ten, but about one magnetic run in fifty ended in another state."}}, "run_times": {"relaxation_and_ground_state": ["The learned potential PET-OMat, first guess at the structure, which DFT may not use (6 atoms): 9 s on 4 vCPUs (AMD EPYC).", "r²SCAN+rVV10 single point, 20 runs (spin-polarised): from 5 s (6 atoms, 64 k-points) to 24 s (12 atoms, 98 k-points, light settings) on 4 vCPUs (AMD EPYC), summing to 4.7 min.", "r²SCAN+rVV10 single point, 16 runs (spin-polarised): from 6 s (12 atoms, 100 k-points, light settings) to 20 s (24 atoms, 64 k-points, light settings) on 16 vCPUs (AMD EPYC), summing to 3.1 min.", "r²SCAN+rVV10 relaxation, 8 runs (spin-polarised): from 12 s (6 atoms, 294 k-points, 3 steps) to 55 s (24 atoms, 128 k-points, 4 steps) on 16 vCPUs (AMD EPYC), summing to 3.9 min.", "r²SCAN+rVV10 single point with band energies, 3 runs (12 atoms, 288 k-points, spin-polarised): from 14 s (bands at 13 k-points) to 29 s (bands at 256 k-points) on 16 vCPUs (AMD EPYC), summing to 63 s.", "Together these used 2.5 vCPU-hours."]}}